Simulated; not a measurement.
{"formula": "MgZr2Ti", "space_group": "P4/mmm", "property": "Bader charges", "method": {"name": "r²SCAN, with Bader's analysis of the density", "program": "our DFT code", "known_error": "In our tests on over 100 crystals, our DFT code's and VASP's mean charges of an element differed by 0.01 e in the median, and by about 0.3 e at most, in perchlorates, where our DFT code's match a calculation with all the electrons."}, "notes": ["A Bader charge is not an oxidation state: in a salt it's usually smaller, and in an alloy it also counts how the atoms share the space.", "Our own script averages the atoms' charges, and gives any maximum of the density on a bond between two like atoms of a non-metal or metalloid to those atoms.", "Electrons between the atoms, as in an electride, count as an atom's unless the density has a maximum there."], "values": {"mean_charges_e": {"Mg": 1.02, "Zr": -0.68, "Ti": 0.34}, "mean_basin_volumes_Å3": {"Mg": 11.4, "Zr": 29.5, "Ti": 16.2}}, "structure": {"cell": {"a": 3.036, "c": 9.397}, "sites": [["Mg", "1a", 0, 0, 0], ["Zr", "2h", 0.5, 0.5, 0.2764], ["Ti", "1b", 0, 0, 0.5]], "relaxed_in": "r²SCAN", "starting_structure": "a calculated one from the Alexandria database"}, "ground_state": {"method": "r²SCAN", "program": "our DFT code", "energy_above_hull_meV_per_atom": 18, "magnetic_order": "none"}, "run_times": {"this_property": ["Our DFT code, r²SCAN single point with Bader charges (4 atoms, 2,420 k-points): 37 s on 4 vCPUs (AMD EPYC)."]}}